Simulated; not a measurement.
{"series": "Nb on Ga's site in GaAs, at each charge, as a scatterer of heat", "what_changes": "the charge", "about": "These values are gathered from the members' own records, and the series may have further members that aren't given here. A pair of members is compared in the methods that have both. The methods disagree on it if two put it in opposite orders, each by more than any stated margin, and it's otherwise too close to tell if one is within that margin. Signs are counted likewise. A percentage is null where the mean size is within the margin. Agreement between methods doesn't show that they're right.", "quantities": [{"quantity": "the thermal resistivity that 1e20 defects per cm³ add at 300 K, in m K/kW", "methods_and_checks": ["Each value is from VASP's force constants in that method, our T-matrix for one defect, and phono3py's Boltzmann equation, with our own sum over the three lowest branches. HSE06 and PBEsol take part of their force constants from r²SCAN, so the three aren't independent. Scattering by free carriers is left out, and for dopants that give them the measured added resistivity is typically four times r²SCAN's. For other impurities r²SCAN's is typically off by a factor of 1.6, either way. Both missed our pass mark of 1.5. Defects nearly always lower the conductivity, so the tally of signs says little here."], "members": [{"member": "a charge of +1", "r²SCAN": 17.6, "HSE06": 14.2}, {"member": "a charge of 0", "r²SCAN": 7.95, "HSE06": 8.34, "PBEsol": 10.7}], "agreement": {"all methods": {"on_each_member's_sign": {"agree": 2, "disagree": 0}, "on_each_pair's_order": {"agree": 1, "disagree": 0}}, "HSE06 against r²SCAN": {"on_each_member's_sign": {"agree": 2, "disagree": 0}, "on_each_pair's_order": {"agree": 1, "disagree": 0}, "mean_difference": -1.51, "mean_absolute_difference_as_percent_of_the_mean_size": 14.8, "mean_absolute_difference_in_changes_between_members_as_percent_of_their_mean_size": 39.3}}}, {"quantity": "the fall in the conductivity, as a mean over directions, at 300 K with 1e20 defects per cm³, in per cent", "methods_and_checks": ["Each value is from VASP's force constants in that method, our T-matrix for one defect, and phono3py's Boltzmann equation, with our own sum over the three lowest branches. HSE06 and PBEsol take part of their force constants from r²SCAN, so the three aren't independent. Scattering by free carriers is left out, and for dopants that give them the measured added resistivity is typically four times r²SCAN's. For other impurities r²SCAN's is typically off by a factor of 1.6, either way. Both missed our pass mark of 1.5. Defects nearly always lower the conductivity, so the tally of signs says little here."], "members": [{"member": "a charge of +1", "r²SCAN": 43.2, "HSE06": 39.9}, {"member": "a charge of 0", "r²SCAN": 25.6, "HSE06": 28.1, "PBEsol": 28.3}], "agreement": {"margin": 1.0, "all methods": {"on_each_member's_sign": {"agree": 2, "disagree": 0}, "on_each_pair's_order": {"agree": 1, "disagree": 0}}, "HSE06 against r²SCAN": {"on_each_member's_sign": {"agree": 2, "disagree": 0}, "on_each_pair's_order": {"agree": 1, "disagree": 0}, "mean_difference": -0.4, "mean_absolute_difference_as_percent_of_the_mean_size": 8.4, "mean_absolute_difference_in_changes_between_members_as_percent_of_their_mean_size": 33.0}}}, {"quantity": "the guest's mean stiffness against being moved alone, as a change in per cent from that of the atom that it replaces", "methods_and_checks": ["Each value is from VASP's force constants in that method, our T-matrix for one defect, and phono3py's Boltzmann equation, with our own sum over the three lowest branches. HSE06 and PBEsol take part of their force constants from r²SCAN, so the three aren't independent. Scattering by free carriers is left out, and for dopants that give them the measured added resistivity is typically four times r²SCAN's. For other impurities r²SCAN's is typically off by a factor of 1.6, either way. Both missed our pass mark of 1.5."], "members": [{"member": "a charge of +1", "r²SCAN": 48.0, "HSE06": 43.0}, {"member": "a charge of 0", "r²SCAN": 45.0, "HSE06": 38.0, "PBEsol": 49.0}], "agreement": {"margin": 2.0, "all methods": {"on_each_member's_sign": {"agree": 2, "disagree": 0}, "on_each_pair's_order": {"agree": 1, "disagree": 0}}, "HSE06 against r²SCAN": {"on_each_member's_sign": {"agree": 2, "disagree": 0}, "on_each_pair's_order": {"agree": 1, "disagree": 0}, "mean_difference": -6.0, "mean_absolute_difference_as_percent_of_the_mean_size": 12.9, "mean_absolute_difference_in_changes_between_members_as_percent_of_their_mean_size": 66.7}}}]}